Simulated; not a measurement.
{"formula": "W3MoTe6Se2", "space_group": "P3m1", "property": "relaxed structure and formation energy", "method": {"name": "r²SCAN+rVV10", "program": "our DFT code", "known_error": "On layered crystals in our tests, it missed measured formation enthalpies by 0.08 eV per atom and volumes by 1.9% on average. Its competing phases and elements may have used any of our builds. Put on one zero, their energies agreed within 0.13 meV per atom in nine of ten, but about one magnetic run in fifty ended in another state."}, "notes": ["A learned potential took the relaxation's first steps, and DFT finished it. No distortion of lower symmetry was looked for, except any that an order of spins or orbitals brings, so the crystal may be unstable against one.", "The values with spin–orbit coupling rest on a further run, with no atom moved. All the others leave it out. In our tests on six compounds, our DFT code and VASP differed by 0.01 eV per atom on average in the coupling's effect on the formation energy.", "The hull is built from a list of measured and predicted phases of these elements, in the same method. Most of those were relaxed by a learned potential and then loosely by DFT, which in a few left the potential's cell as it was.", "In our tests the cohesive energies of 22 transition metals missed by 0.4 eV per atom on average, and a compound carries its elements' errors in proportion.", "A label such as W1 counts that element's sites, in the structure's order.", "The formation energy is relative to bcc W, bcc Mo, trigonal Te and trigonal Se.", "Its two gaps alone don't show whether spin–orbit coupling has inverted the bands.", "With spin–orbit coupling a gap in r²SCAN+rVV10 is usually too narrow, unless the bands are inverted, so it needn't be nearer the real one than the gap without."], "caution": "Some of these results are doubtful; see the notes after them.", "values": {"formation_energy_eV_per_atom": -0.246, "energy_above_hull_meV_per_atom": 42, "cohesive_energy_eV_per_atom": 4.55, "band_gap_eV": 0.37, "gap_is_direct": true, "least_direct_gap_eV": 0.37, "density_g_per_cm3": 8.94, "volume_Å3_per_atom": 24.32, "magnetic_order": "none", "formation_energy_with_spin_orbit_eV_per_atom": -0.222, "band_gap_with_spin_orbit_eV": 0.17, "least_direct_gap_with_spin_orbit_eV": 0.17, "dimensions_of_bonding": 2, "is_polar": true, "nearest_neighbours_Å": {"W–Se": 2.57, "Mo–Te": 2.71, "W–Te": 2.71}, "neighbours": {"W1 and W3": "6 Te at 2.71 Å and 6 W at 3.47 Å [WTe₆ trigonal prism]", "W2": "6 Se at 2.57 Å and 6 W at 3.47 Å [WSe₆ trigonal prism]", "Mo": "6 Te at 2.71 Å [MoTe₆ trigonal prism]", "Te1 and Te2": "3 Mo at 2.71 Å", "Te3, Te4, Te5 and Te6": "3 W at 2.71 Å", "Se1 and Se2": "3 W at 2.57 Å"}, "shortest_distances_of_other_pairs_Å": {"Mo–Mo": 3.47}, "lowest_mixture_of_other_formulas": [{"formula": "WTe2", "space_group": "Pmn2_1", "share_of_atoms": 0.5, "formation_energy_eV_per_atom": -0.115, "structure_is_from": "the Materials Project"}, {"formula": "MoTe2", "space_group": "P6_3/mmc", "share_of_atoms": 0.25, "formation_energy_eV_per_atom": -0.306, "structure_is_from": "the Materials Project"}, {"formula": "WSe2", "space_group": "P6_3/mmc", "share_of_atoms": 0.25, "formation_energy_eV_per_atom": -0.614, "structure_is_from": "the Materials Project"}], "energy_above_that_mixture_meV_per_atom": 42}, "structure": {"cell": {"a": 3.474, "c": 27.931}, "sites": [["W", "1a", 0, 0, 0], ["W", "1a", 0, 0, 0.4999], ["W", "1b", "1/3", "2/3", 0.7432], ["Mo", "1b", "1/3", "2/3", 0.2566], ["Te", "1a", 0, 0, 0.1914], ["Te", "1a", 0, 0, 0.3217], ["Te", "1a", 0, 0, 0.6779], ["Te", "1a", 0, 0, 0.8086], ["Te", "1b", "1/3", "2/3", 0.0654], ["Te", "1b", "1/3", "2/3", 0.9346], ["Se", "1b", "1/3", "2/3", 0.4423], ["Se", "1b", "1/3", "2/3", 0.5575]], "relaxed_in": "r²SCAN+rVV10", "before_relaxation": {"source": "a calculated one from the Alexandria database", "space_group": "P3m1", "cell": {"a": 3.493, "c": 29.517}, "sites": [["W", "1a", 0, 0, 0], ["W", "1a", 0, 0, 0.4995], ["W", "1b", "1/3", "2/3", 0.744], ["Mo", "1b", "1/3", "2/3", 0.2547], ["Te", "1a", 0, 0, 0.1926], ["Te", "1a", 0, 0, 0.3168], ["Te", "1a", 0, 0, 0.6815], ["Te", "1a", 0, 0, 0.8064], ["Te", "1b", "1/3", "2/3", 0.0625], ["Te", "1b", "1/3", "2/3", 0.9376], ["Se", "1b", "1/3", "2/3", 0.4445], ["Se", "1b", "1/3", "2/3", 0.5545]]}}, "notes_on_the_results": {"notes": ["With a gap as narrow as this crystal's, r²SCAN+rVV10 can put the wrong valley lowest, as it does in Ge.", "Through their 6 Te, W1 and W3 each share edges with 6 W. Through its 6 Se, W2 shares edges with 6 W. Through its 6 Te, Mo shares edges with 6 Mo.", "The strongest bonds, judged by their lengths, form layers, and the shortest contact between those is Te–Se at 3.92 Å.", "Another structure of this formula, one from the Materials Project in space group P3m1 too but with its atoms arranged differently, lies 21 meV per atom above the crystal.", "No moments survive from a start with parallel spins.", "The band gap is direct, at K.", "In r²SCAN+rVV10, a gap as narrow as this crystal's is often half the real one, or less."]}, "run_times": {"relaxation_and_ground_state": ["The learned potential PET-MAD, first guess at the structure, which DFT may not use (12 atoms): 20 s on 4 vCPUs (Intel Xeon).", "Our DFT code, r²SCAN+rVV10 single point, 5 runs (12 atoms): from 10 s (49 k-points, light settings) to 29 s (216 k-points) on 4 vCPUs (AMD EPYC), summing to 95 s.", "Our DFT code, r²SCAN+rVV10 relaxation, 3 runs (12 atoms): from 13 s (144 k-points, 2 steps) to 17 s (144 k-points, 4 steps) on 16 vCPUs (AMD EPYC), summing to 46 s.", "Our DFT code, r²SCAN+rVV10 single point with band energies (12 atoms, 144 k-points, bands at 61 k-points): 19 s on 16 vCPUs (AMD EPYC).", "Our DFT code, r²SCAN+rVV10 single point with band energies (12 atoms, 144 k-points, bands at 5 k-points): 21 s on 4 vCPUs (AMD EPYC).", "Our DFT code, r²SCAN+rVV10+SOC single point with band energies, 2 runs (12 atoms, 49 k-points): 14 s (bands at 9 k-points) and 15 s (with a search for the band edges over many further k-points) on 16 vCPUs (AMD EPYC).", "Together these used 34 vCPU-minutes."]}}